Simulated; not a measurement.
{"formula": "C11H8BrNO3", "space_group": "P-1", "property": "band gap under pressure", "method": {"name": "r²SCAN+rVV10, from cells of slightly less and more volume with the shape and atoms relaxed, at 0 K", "program": "dft", "known_error": "In our tests of r²SCAN on nine mostly stiff crystals without moments, the gap's dE/d ln V was on average 1.0 eV from the measured one and its dE/dP 7 meV per GPa, though a soft crystal's error per GPa can be many times that."}, "notes": ["Its molecules, chains or layers are only weakly bound to one another, so the modulus, and any slope per GPa, is rough."], "caution": "Some of these results are doubtful; see the notes after them.", "structure": {"cell": {"a": 4.003, "b": 11.311, "c": 11.329, "alpha": 93.24, "beta": 95.74, "gamma": 90.49}, "sites": [["C", "2i", 0.025, 0.0828, 0.2111], ["C", "2i", 0.027, 0.5917, 0.751], ["C", "2i", 0.046, 0.2016, 0.1899], ["C", "2i", 0.0743, 0.7067, 0.7315], ["C", "2i", 0.1426, 0.9682, 0.6916], ["C", "2i", 0.1446, 0.4452, 0.1483], ["C", "2i", 0.1874, 0.9981, 0.1405], ["C", "2i", 0.2081, 0.2363, 0.0882], ["C", "2i", 0.229, 0.1525, 0.6044], ["C", "2i", 0.2543, 0.351, 0.0676], ["C", "2i", 0.3662, 0.2614, 0.6768], ["H", "2i", -0.0385, 0.8245, 0.4659], ["H", "2i", 0.111, 0.5223, 0.6915], ["H", "2i", 0.1736, 0.3096, 0.7203], ["H", "2i", 0.1999, 0.7322, 0.6566], ["H", "2i", 0.2978, 0.1676, 0.0291], ["H", "2i", 0.3812, 0.3775, -0.0073], ["H", "2i", 0.4244, 0.101, 0.5663], ["H", "2i", 0.4226, 0.7566, 0.2591], ["O", "2i", 0.062, 0.0823, 0.6844], ["O", "2i", 0.198, 0.5507, 0.1341], ["O", "2i", 0.329, 0.9162, 0.6291], ["N", "2i", 0.3298, 0.9267, 0.0889], ["Br", "2i", 0.4693, 0.6316, 0.435]], "relaxed_in": "r²SCAN+rVV10", "starting_structure": "a measured one from the Crystallography Open Database"}, "values": {"gap_slope_with_pressure_meV_per_GPa": -33.4, "gap_slope_with_log_volume_eV": 0.44, "least_direct_gap_slope_with_log_volume_eV": 0.5, "hydrostatic_bulk_modulus_GPa": 13.2}, "ground_state": {"method": "r²SCAN+rVV10", "program": "dft", "energy_above_hull_meV_per_atom": 356, "band_gap_eV": 1.57, "magnetic_order": "none"}, "notes_on_the_results": {"notes": ["With 2% less and more volume (steps of 0.02 in ln V), and the shape and atoms relaxed, the pressure changes by +0.29 and −0.24 GPa, which is a bulk modulus of 13.2 GPa. Each 1% of volume changes a by 0.46%, b by 0.12% and c by 0.40%, and the angles too.", "The r²SCAN+rVV10 gap changes by −10 meV when squeezed and by +7 meV when stretched, so dE/d ln V is 0.44 eV and dE/dP is −33.4 meV per GPa.", "The least direct gap changes by −10 meV when squeezed and by +10 meV when stretched, so its dE/d ln V is 0.50 eV and its dE/dP is −37.6 meV per GPa.", "A slope of under 1 eV in the volume is within the method's error, so even its sign is unsure.", "The remaining notes are on the crystal's structure and ground state.", "In our tests on crystals of molecules, so narrow a gap in r²SCAN+rVV10 was typically 25 to 40% narrower than HSE06's, which may itself be too narrow."]}, "run_times": {"this_property": ["r²SCAN+rVV10 relaxation in a fixed cell, 11 runs (48 atoms, 90 k-points): from 30 s (1 step) to 2.6 min (10 steps) on 16 vCPUs (Intel Xeon), summing to 16 min.", "r²SCAN+rVV10 single point with band energies, 3 runs (48 atoms, 20 k-points, bands at 35 k-points): 9 to 28 s each on 16 vCPUs (Intel Xeon), summing to 54 s.", "Together these used 4.6 vCPU-hours."]}}